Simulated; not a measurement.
{"formula": "NpO2F2", "space_group": "R-3m", "property": "phonon spectrum", "method": {"name": "harmonic phonons by finite displacements in r²SCAN+rVV10", "program": "The DFT code for the forces and phonopy 4.13 for the interpolation, with our own scripts for the force constants and sums", "known_error": "Our tests against measurement had no spectrum whose electrons changed their state."}, "notes": ["Wavevectors q are in the reciprocal axes of the conventional cell.", "The vibrations are calculated without spin–orbit coupling, which can shift them with such heavy atoms.", "We haven't tested the vibrations of any compound of Np, Pu, Am or Cm against measurement.", "The remaining notes are on the crystal's structure and ground state.", "A partly filled 5f shell has several states in r²SCAN, and a calculation can end in one that is up to 0.1 eV per atom above the lowest, with another gap and another ranking of the magnetic orders.", "The ground state's moments on neptunium are the spins alone, without the orbital moments that spin–orbit coupling brings. The real moments on neptunium, and their order, may be quite different, or they may vanish.", "r²SCAN puts the filled 5f levels of neptunium too high and the empty ones too low, so the real gap may be much wider than r²SCAN's, as it was by 1.5 to 2 eV in our tests of three dioxides.", "The ground state's two gaps alone don't show whether spin–orbit coupling has inverted the bands.", "With spin–orbit coupling a gap in r²SCAN+rVV10 is usually too narrow, unless the bands are inverted, so it needn't be nearer the real one than the gap without.", "r²SCAN+rVV10 can choose the wrong magnetic order, or give one to a crystal that really has none."], "caution": "Some of these results are doubtful; see the notes after them.", "values": {"has_imaginary_modes": null, "highest_frequency_cm-1": null, "mean_frequency_cm-1": null, "zero_point_energy_meV_per_atom": null, "vibrational_entropy_J_per_K_mol_atoms": null, "isochoric_heat_capacity_J_per_K_mol_atoms": null}, "structure": {"cell": {"a": 4.176, "c": 15.014}, "sites": [["Np", "3a", 0, 0, 0], ["O", "6c", 0, 0, 0.1151], ["F", "6c", 0, 0, 0.335]], "relaxed_in": "r²SCAN+rVV10", "starting_structure": "a calculated one from the Materials Project"}, "ground_state": {"method": "r²SCAN+rVV10", "program": "dft", "energy_above_hull_meV_per_atom": 11, "magnetic_order": "antiferromagnetic", "kind_of_order_is_decided_in_this_method": false}, "notes_on_the_results": {"notes": ["The spectrum isn't settled, since shifts of the atoms by about 0.003 Å changed the energy or the moments by more than harmonic forces allow.", "So the following numbers, which the forces give all the same, don't count as values. They may be far off, and show neither that the crystal is stable nor that it would distort. They were found by frozen waves at 6 distinct wavevectors, interpolated by phonopy from a superlattice that is at least 8 Å across. In its magnetic state the force constants repeat in a cell 2 times the primitive one, in which modes are counted. The lowest mode is 751i cm⁻¹ at q = (0, 0, 3/2).", "The modes are counted in a larger cell than the crystal's primitive one, and each wave holds several of the crystal's own. So Γ, the zone's boundary and a wave that doubles the cell are here the larger cell's, and no frequency counts as the crystal's value at one of those. At Γ the optical modes are at 441i, 321i, 59, 83, 127, 139, 140, 159, 171, 173, 207, 216, 219, 226, 230, 251, 260, 268, 285, 435, 447, 450, 463, 835, 881, 1012 and 1254 cm⁻¹. That is without the field of a longitudinal wave, which raises no mode above the highest. No mode elsewhere is higher.", "On the zone's boundary, where a wave doubles the cell, the lowest mode at each point is 751i cm⁻¹ at q = (0, 0, 3/2), 662i cm⁻¹ at q = (1/4, 0, 1/4), 594i cm⁻¹ at q = (0, 1/4, 5/4), 523i cm⁻¹ at q = (1/2, 0, 1/2) and 504i cm⁻¹ at q = (1/4, 1/4, 3/4).", "With every imaginary mode, which is 17.8% of all, taken as a real one of the same size, the sums over the zone give a mean frequency of 349 cm⁻¹, a zero-point energy of 64.9 meV per atom, and at 298 K an entropy of 23.3 and a heat capacity of 19.4 J/(K·mol of atoms). The lowest gap in the spectrum runs from 556 to 777 cm⁻¹.", "The remaining notes are on the crystal's structure and ground state.", "The crystal lies 11 meV per atom above another structure of this formula, one from the Materials Project in space group R-3m too, with much the same sites.", "The magnetic order is undecided, since the lowest states are too close to rank with confidence.", "The pattern of the opposed spins is in doubt, since the order that was lowest in rougher runs seems to lack a change of structure by which the ground state gained.", "In its magnetic order, a distortion strains the crystal by up to 0.8%, which is averaged out in the structure that is given."]}, "run_times": {"this_property": ["r²SCAN+rVV10 single point, 58 runs (spin-polarised): from 2.1 min to 55 min (both of those: 20 atoms, 192 k-points) on 16 vCPUs (AMD EPYC), summing to 14 h.", "r²SCAN+rVV10 single point, 23 runs (40 atoms, 96 k-points, spin-polarised): 21 to 31 min each on 32 vCPUs, summing to 10 h.", "r²SCAN+rVV10 single point, with its SCF unconverged, 20 runs (40 atoms, 96 k-points, spin-polarised): 19 to 43 min each on 16 vCPUs (AMD EPYC), summing to 11 h.", "PBEsol+U single point, 4 runs (20 atoms, spin-polarised): from 25 s (24 k-points, light settings) to 44 s (36 k-points) on 4 vCPUs (AMD EPYC), summing to 2.2 min.", "PBEsol+U search for the lowest filling of the orbitals, 2 runs (20 atoms, 12 k-points, spin-polarised, light settings): 19 to 50 s each on 4 vCPUs (AMD EPYC).", "PBEsol+U relaxation, 3 runs (20 atoms, spin-polarised): from 19 s (36 k-points, 2 steps) to 5.2 min (36 k-points, 29 steps) on 16 vCPUs (AMD EPYC), summing to 6.6 min.", "PBEsol+U single point with band energies, 2 runs (20 atoms, 108 k-points, spin-polarised): 29 s (bands at 51 k-points) and 38 s (bands at 5 k-points) on 16 vCPUs (AMD EPYC).", "PBEsol+U DFPT permittivity and Born charges with their ground state (20 atoms, 36 k-points, spin-polarised): 2.9 min on 16 vCPUs (AMD EPYC).", "phonopy, phonon spectrum and thermal properties from given force constants (10 atoms): 4 s on 4 vCPUs (AMD EPYC).", "Together these used 732 vCPU-hours."]}}